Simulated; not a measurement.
{"formula": "CaHfO3", "space_group": "Imma", "property": "band gap", "method": {"name": "HSE06, without phonons or spin–orbit coupling, but for the values that name the coupling", "program": "dft"}, "notes": ["The change that spin–orbit coupling makes to the gap is from HSE06 made self-consistent with it."], "caution": "The crystal's structure or ground state is in some doubt; see the notes after the results.", "structure": {"cell": {"a": 5.72, "b": 7.972, "c": 5.645}, "sites": [["Ca", "4e", 0, 0.25, 0.4762], ["Hf", "4a", 0, 0, 0], ["O", "4e", 0, 0.25, 0.887], ["O", "8g", 0.25, 0.0629, 0.25]], "relaxed_in": "r²SCAN", "starting_structure": "a calculated one from the Alexandria database"}, "values": {"band_gap_eV": 5.66, "gap_type": "direct", "valence_top_at": "Γ", "conduction_bottom_at": "Γ", "least_direct_gap_eV": 5.66, "band_gap_with_spin_orbit_eV": 5.63, "least_direct_gap_with_spin_orbit_eV": 5.63}, "ground_state": {"method": "r²SCAN", "program": "dft", "energy_above_hull_meV_per_atom": 25, "band_gap_eV": 4.6, "band_gap_with_spin_orbit_eV": 4.57, "magnetic_order": "none"}, "notes_on_the_results": {"notes": ["The remaining notes are on the crystal's structure and ground state.", "The crystal lies 25 meV per atom above another structure of this formula, one from the Materials Project in space group Pnma."], "on_the_method": {"known_error": "In our tests on crystals other than halides to which it gave 4 to 6 eV, HSE06 missed 14 measured band gaps by 0.4 eV on average, nearly always too narrow, and 28 edges of absorption by as much, either way."}}, "run_times": {"this_property": ["HSE06 single point with band energies (10 atoms, 48 k-points, bands at 4 k-points): 13 s on 16 vCPUs (AMD EPYC).", "HSE06 single point (10 atoms, 3×3×3 k-mesh): 8 s on 16 vCPUs (AMD EPYC).", "HSE06+SOC single point (10 atoms, 3×3×3 k-mesh): 28 s on 16 vCPUs (AMD EPYC).", "Together these used 13 vCPU-minutes."]}}